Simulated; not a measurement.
{"formula": "Mg8Ga2Ge", "space_group": "C2/m", "property": "plasma frequency and Fermi velocity", "method": {"name": "r²SCAN", "program": "The DFT code and BoltzTraP2 26.3.1", "known_error": "In our tests on 28 metals, its plasma frequencies missed the measured ones by 13% in the median and were mostly too high, most of all in the magnets Fe and FeSn, at 1.7 and 2.6 times the measured."}, "notes": ["BoltzTraP2 interpolated the bands from 1876 irreducible k-points. The sums over the Fermi surface are at 300 K, without spin–orbit coupling. The plasma frequency is Drude's, unscreened. All electrons are taken to have one mean free path λ, which isn't calculated. Correlations that make electrons heavier are left out."], "values": {"plasma_frequency_eV": 4.45, "rms_fermi_velocity_1e5_m_per_s": 7.61, "resistivity_times_mean_free_path_1e-16_ohm_m2": 20.1, "lowest_plasma_frequency_eV": 4.19, "highest_plasma_frequency_eV": 4.83, "resistivity_times_mean_free_path_along_best_axis_1e-16_ohm_m2": 17.7, "resistivity_times_mean_free_path_along_worst_axis_1e-16_ohm_m2": 21.8}, "structure": {"cell": {"a": 17.419, "b": 4.472, "c": 6.165, "beta": 106.94}, "sites": [["Mg", "4i", 0.0947, 0, 0.4492], ["Mg", "4i", 0.1604, 0, 0.9742], ["Mg", "4i", 0.2788, 0, 0.6825], ["Mg", "4i", 0.4706, 0, 0.2271], ["Ga", "4i", 0.3215, 0, 0.29], ["Ge", "2a", 0, 0, 0]], "relaxed_in": "r²SCAN", "starting_structure": "a calculated one from the Alexandria database"}, "ground_state": {"method": "r²SCAN", "program": "dft", "energy_above_hull_meV_per_atom": 70, "magnetic_order": "none"}, "notes_on_the_results": {"notes": ["The plasma frequency is 4.83 eV at 8° from the normal to the ab plane, 4.31 at 8° from a and 4.19 along b, with a root mean square of 4.45. On their own k-mesh, these sums have 0.27 states per eV and atom at the Fermi level.", "The resistivity times λ is 17.7 × 10⁻¹⁶ Ω m² at 3° from the normal to the ab plane, 21.4 along b and 21.8 at 3° from a, with a harmonic mean of 20.1."]}, "run_times": {"this_property": ["r²SCAN single point with band energies, 7 runs (11 atoms, 200 k-points): from 9 s (bands at 104 k-points) to 43 s (bands at 1,876 k-points) on 16 vCPUs (AMD EPYC), summing to 2.0 min.", "BoltzTraP2, band interpolation and Boltzmann transport, 4 runs (11 atoms): from 5 s (6 bands, 104 irreducible k-points) to 21 s (7 bands, 1,876 irreducible k-points) on 4 vCPUs (AMD EPYC), summing to 42 s.", "Together these used 35 vCPU-minutes."]}}